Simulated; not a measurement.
{"formula": "Pd5Sn2", "space_group": "Ibam", "property": "relaxed structure and formation energy", "method": {"name": "r²SCAN", "program": "dft", "known_error": "On alloys and other crystals with few anions or none in our tests, it missed measured formation enthalpies by 0.05 eV per atom and volumes by 1.5% on average. Its competing phases and elements may have used any of our builds. Put on one zero, their energies agreed within 0.13 meV per atom in nine of ten, but about one magnetic run in fifty ended in another state."}, "notes": ["A learned potential took the relaxation's first steps, and DFT finished it. No distortion of lower symmetry was looked for, except any that an order of spins or orbitals brings, so the crystal may be unstable against one.", "The values with spin–orbit coupling rest on a further run, with no atom moved. All the others leave it out.", "The hull is built from a list of measured and predicted phases of these elements, in the same method. Most of those were relaxed by a learned potential and then loosely by DFT, which in a few left the potential's cell as it was.", "In our tests the cohesive energies of 22 transition metals missed by 0.4 eV per atom on average, and a compound carries its elements' errors in proportion.", "The states at the Fermi level are averaged over about 0.1 eV.", "A label such as Pd1 counts that element's sites, in the structure's order.", "The formation energy is relative to fcc Pd (ferromagnetic in r²SCAN, unlike the real metal; the moments lower that metal by about 10 meV per Pd atom) and grey Sn.", "Our list of phases has no other structure of this formula, so none was compared.", "r²SCAN puts grey tin, the reference for Sn, about 0.1 eV per atom too far below white tin, the metal (against the real difference in Mehl et al., arXiv:2010.07168). So a metal's formation energy can be about 0.1 eV too high for each Sn atom, as our fit to measured intermetallics also finds, with a wide scatter. That changes its energy above the hull only where elemental Sn is a competing phase."], "values": {"formation_energy_eV_per_atom": -0.495, "energy_above_hull_meV_per_atom": 16, "cohesive_energy_eV_per_atom": 4.36, "band_gap_eV": 0.0, "states_at_fermi_level_per_eV_per_atom": 0.41, "unenhanced_sommerfeld_coefficient_mJ_per_K2_per_mol_of_atoms": 0.97, "density_g_per_cm3": 10.88, "volume_Å3_per_atom": 16.77, "magnetic_order": "none", "formation_energy_with_spin_orbit_eV_per_atom": -0.489, "band_gap_with_spin_orbit_eV": 0.0, "states_at_fermi_level_with_spin_orbit_per_eV_per_atom": 0.41, "dimensions_of_bonding": 3, "is_polar": false, "nearest_neighbours_Å": {"Pd–Sn": 2.67}, "neighbours": {"Pd1": "4 Sn at 2.76 Å and 8 Pd (4 at 2.80, 2 at 2.85 and 2 at 2.90 Å) [cuboctahedron]", "Pd2": "4 Sn (2 at 2.70 and 2 at 2.78 Å) and 9 Pd at 2.85 to 3.31 Å", "Pd3": "4 Sn (1 at 2.67, 1 at 2.76 and 2 at 2.87 Å) and 6 Pd (2 at 2.80, 2 at 2.85 and 2 at 3.00 Å)", "Sn": "10 Pd at 2.67 to 2.87 Å"}, "lowest_mixture_of_other_formulas": [{"formula": "Pd3Sn", "space_group": "Pm-3m", "share_of_atoms": 0.571, "formation_energy_eV_per_atom": -0.5, "structure_is_from": "the Materials Project"}, {"formula": "Pd2Sn", "space_group": "Pnma", "share_of_atoms": 0.429, "formation_energy_eV_per_atom": -0.528, "structure_is_from": "the Materials Project"}], "energy_above_that_mixture_meV_per_atom": 16}, "structure": {"cell": {"a": 6.546, "b": 12.609, "c": 5.69}, "sites": [["Pd", "4a", 0, 0, 0.25], ["Pd", "8g", 0, 0.2303, 0.25], ["Pd", "8j", 0.1852, 0.4007, 0], ["Sn", "8j", 0.2215, 0.6191, 0]], "relaxed_in": "r²SCAN", "before_relaxation": {"source": "a calculated one from the Alexandria database", "space_group": "Ibam", "cell": {"a": 6.606, "b": 12.647, "c": 5.771}, "sites": [["Pd", "4a", 0, 0, 0.25], ["Pd", "8g", 0, 0.23, 0.25], ["Pd", "8j", 0.1888, 0.3987, 0], ["Sn", "8j", 0.2194, 0.6183, 0]]}}, "notes_on_the_results": {"notes": ["The relaxed crystal is itself among the listed phases, one from Alexandria.", "No lower state came from starting with parallel spins."]}, "run_times": {"relaxation_and_ground_state": ["The learned potential PET-MAD, first guess at the structure, which DFT may not use (14 atoms): 13 s on 4 vCPUs (AMD EPYC).", "r²SCAN single point, 4 runs (14 atoms): from 16 s (48 k-points, spin-polarised) to 29 s (147 k-points, spin-polarised, light settings) on 4 vCPUs (AMD EPYC), summing to 86 s.", "r²SCAN single point (14 atoms, 432 k-points): 13 s on 16 vCPUs (AMD EPYC).", "r²SCAN relaxation (14 atoms, 160 k-points, 5 steps): 15 s on 16 vCPUs (AMD EPYC).", "r²SCAN single point with band energies (14 atoms, 200 k-points, bands at 169 k-points): 23 s on 16 vCPUs (AMD EPYC).", "r²SCAN single point with density of states (14 atoms, 75 k-points, 600-point k-mesh for the density of states): 14 s on 16 vCPUs (AMD EPYC).", "r²SCAN+SOC single point with density of states (14 atoms, 75 k-points, 600-point k-mesh for the density of states): 44 s on 16 vCPUs (AMD EPYC).", "Together these used 36 vCPU-minutes."]}}